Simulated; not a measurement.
{"formula": "MnInO3", "space_group": "P6_3/mmc", "property": "infrared spectrum", "method": {"name": "r²SCAN+U (U = 1.7 eV on Mn), from the harmonic vibrations at Γ and the Born charges, with those charges from Berry phases, and with the electronic permittivity in PBEsol+U (U = 3.9 eV on Mn)", "program": "dft", "known_error": "In our tests of r²SCAN on 200 measured infrared and Raman lines of 41 crystals, half of the frequencies were within 1.6% and nine in ten within 7%, soft ones worst, but no intensity was compared with a measurement; none of those tests was on a magnet."}, "notes": ["By symmetry, the optical modes are A1g + E1g + 3E2g, seen in Raman spectra alone; 3A2u + 3E1u, seen in infrared spectra alone; and 3B1g + 2B2u + 2E2u, seen in neither.", "Only a few kinds of bond are examined in naming a mode's motion, so it may also stretch others.", "The magnetic order has less symmetry than the atoms, and the modes are averaged over its domains, so any splitting that it causes is left out.", "The lines are at their harmonic, transverse frequencies. Stability away from Γ wasn't calculated. Intensities are areas, averaged over directions and for a mole of the formula as it's written. A relative one has the largest as 100, and is null where symmetry forbids the line. Brackets give the direction of the field that is absorbed. Only the main shares of the kinetic energy are given.", "The remaining notes are on the crystal's structure and ground state.", "Another structure of this formula, one from the Materials Project in space group P6_3cm, lies 6 meV per atom below the crystal.", "A real form can lie above another if it is made at high pressure or temperature. DFT can also misrank two forms, as r²SCAN puts rutile above anatase, and hcp Co above bcc.", "In our tests on oxides, the gap in r²SCAN with a U missed measured ones by 0.5 eV on average, and was about as often too wide as too narrow.", "r²SCAN+U can choose the wrong magnetic order, or give one to a crystal that really has none."], "caution": "Some of these results are doubtful; see the notes after them.", "values": {"infrared_active_lines": 6, "strongest_line_cm-1": 305, "its_intensity_km_per_mol": 2075, "total_intensity_km_per_mol": 4903, "highest_polar_longitudinal_frequency_cm-1": 677, "lines": [{"frequency_cm-1": 89, "symmetry": "E2u", "relative_intensity": null, "raman_active": false, "kinetic_energy": "In 87%"}, {"frequency_cm-1": 134, "symmetry": "E2g", "relative_intensity": null, "raman_active": true, "kinetic_energy": "Mn 76%, O 24%"}, {"frequency_cm-1": 162, "symmetry": "A2u (∥ c)", "relative_intensity": 15, "raman_active": false, "kinetic_energy": "O 52%, In 37%"}, {"frequency_cm-1": 163, "symmetry": "E1u (⊥ c)", "relative_intensity": 2, "raman_active": false, "kinetic_energy": "Mn 51%, In 37%"}, {"frequency_cm-1": 164, "symmetry": "B2u", "relative_intensity": null, "raman_active": false, "kinetic_energy": "In 95%"}, {"frequency_cm-1": 176, "symmetry": "B1g", "relative_intensity": null, "raman_active": false, "kinetic_energy": "Mn 51%, O 49%"}, {"frequency_cm-1": 305, "symmetry": "E1u (⊥ c)", "relative_intensity": 100, "raman_active": false, "kinetic_energy": "O 81%, Mn 19%", "motion": "stretches Mn–O"}, {"frequency_cm-1": 305, "symmetry": "E2g", "relative_intensity": null, "raman_active": true, "kinetic_energy": "O 80%, Mn 20%", "motion": "stretches Mn–O"}, {"frequency_cm-1": 377, "symmetry": "E2u", "relative_intensity": null, "raman_active": false, "kinetic_energy": "O 87%"}, {"frequency_cm-1": 385, "symmetry": "E1g", "relative_intensity": null, "raman_active": true, "kinetic_energy": "O 100%"}, {"frequency_cm-1": 399, "symmetry": "E1u (⊥ c)", "relative_intensity": 50, "raman_active": false, "kinetic_energy": "O 85%"}, {"frequency_cm-1": 403, "symmetry": "A2u (∥ c)", "relative_intensity": 10, "raman_active": false, "kinetic_energy": "Mn 53%, O 39%"}, {"frequency_cm-1": 407, "symmetry": "B1g", "relative_intensity": null, "raman_active": false, "kinetic_energy": "O 70%, Mn 30%"}, {"frequency_cm-1": 407, "symmetry": "E2g", "relative_intensity": null, "raman_active": true, "kinetic_energy": "O 96%"}, {"frequency_cm-1": 505, "symmetry": "A2u (∥ c)", "relative_intensity": 60, "raman_active": false, "kinetic_energy": "O 87%", "motion": "stretches Mn–O"}, {"frequency_cm-1": 645, "symmetry": "B2u", "relative_intensity": null, "raman_active": false, "kinetic_energy": "O 95%", "motion": "stretches Mn–O"}, {"frequency_cm-1": 665, "symmetry": "A1g", "relative_intensity": null, "raman_active": true, "kinetic_energy": "O 100%", "motion": "stretches Mn–O"}, {"frequency_cm-1": 721, "symmetry": "B1g", "relative_intensity": null, "raman_active": false, "kinetic_energy": "O 81%, Mn 19%", "motion": "stretches Mn–O"}]}, "structure": {"cell": {"a": 3.403, "c": 11.599}, "sites": [["Mn", "2c", "1/3", "2/3", 0.25], ["In", "2a", 0, 0, 0], ["O", "2b", 0, 0, 0.25], ["O", "4f", "1/3", "2/3", 0.0852]], "relaxed_in": "r²SCAN+U (U = 1.7 eV on Mn)", "starting_structure": "a calculated one from the Materials Project"}, "ground_state": {"method": "r²SCAN+U", "program": "dft", "energy_above_hull_meV_per_atom": 7, "magnetic_order": "antiferromagnetic", "kind_of_order_is_decided_in_this_method": false}, "notes_on_the_results": {"notes": ["HSE06 gave no electronic permittivity. The response to a field didn't converge with the k-points of our usual mesh, and no finer one was run. So PBEsol stood in for HSE06, with a U of 3.9 eV on Mn. In our tests PBEsol+U's value was 8 to 34% above HSE06's in seven magnets, and 81% in one with a narrow gap, so it doesn't compare well with another crystal's in HSE06.", "The Born charges, as means over directions and each element's atoms, are 3.86 for Mn, 3.53 for In and −2.46 for O. A line's dipole needn't follow from the mean Born charges, since their principal values run from −3.75 to −1.36 for O.", "The remaining notes are on the crystal's structure and ground state.", "The magnetic order is undecided, since the states that were compared may fill their orbitals differently.", "In rougher runs, whose k-points may differ, another magnetic order has nearly the lowest one's energy, and a gap in r²SCAN+U that is about 0.4 eV wider.", "In its magnetic order, a distortion strains the crystal by up to 0.6%, which is averaged out in the structure that is given."]}, "run_times": {"this_property": ["r²SCAN+U finite-difference Γ-point phonons with their ground state (20 atoms, 96 k-points, spin-polarised): 11 min on 16 vCPUs (AMD EPYC).", "r²SCAN+U single point with Berry-phase polarisation, 13 runs (20 atoms, 308 k-points, spin-polarised): 93 s to 4.6 min each on 16 vCPUs (AMD EPYC), summing to 38 min.", "HSE06 single point (20 atoms, 36 k-points, spin-polarised): 2.8 min on 16 vCPUs (AMD EPYC).", "HSE06 DFPT permittivity and Born charges with their ground state (20 atoms, 36 k-points, spin-polarised): 34 min on 32 vCPUs (AMD EPYC).", "PBEsol+U single point, 5 runs (20 atoms, spin-polarised): from 8 s (24 k-points, light settings) to 22 s (180 k-points) on 4 vCPUs (AMD EPYC), summing to 59 s.", "PBEsol+U search for the lowest filling of the orbitals, 2 runs (20 atoms, 18 k-points, spin-polarised, light settings): 5 to 6 s each on 4 vCPUs (AMD EPYC).", "PBEsol+U single point with band energies, 3 runs (20 atoms, 180 k-points, spin-polarised): from 9 s (bands at 7 k-points) to 18 s (bands at 135 k-points) on 16 vCPUs (AMD EPYC), summing to 38 s.", "PBEsol+U DFPT permittivity and Born charges with their ground state (20 atoms, 96 k-points, 960-point k-mesh for the field's response in a reduced basis, spin-polarised): 5.2 min on 32 vCPUs (AMD EPYC).", "Together these used 35 vCPU-hours."]}}